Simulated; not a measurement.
{"formula": "CaGeO3", "space_group": "P-1", "property": "relaxed structure and formation energy", "method": {"name": "r²SCAN", "program": "dft", "known_error": "On oxides and halides in our tests, it missed measured formation enthalpies by 0.07 eV per atom and volumes by 1% on average. Its competing phases and elements may have used any of our builds. Put on one zero, their energies agreed within 0.13 meV per atom in nine of ten, but about one magnetic run in fifty ended in another state."}, "notes": ["A learned potential took the relaxation's first steps, and DFT finished it. No distortion of lower symmetry was looked for, except any that an order of spins or orbitals brings, so the crystal may be unstable against one.", "The hull is built from a list of measured and predicted phases of these elements, in the same method. Most of those were relaxed by a learned potential and then loosely by DFT, which in a few left the potential's cell as it was.", "A label such as Ca1 counts that element's sites, in the structure's order.", "The formation energy is relative to fcc Ca, diamond Ge and O₂ molecules.", "A real form can lie above another if it is made at high pressure or temperature. DFT can also misrank two forms, as r²SCAN puts rutile above anatase, and hcp Co above bcc.", "The gap in r²SCAN is typically 20 to 30% too narrow, by our tests."], "structure": {"cell": {"a": 7.301, "b": 7.543, "c": 8.135, "alpha": 103.48, "beta": 94.69, "gamma": 90.11}, "sites": [["Ca", "2i", 0.0305, 0.2536, 0.0124], ["Ca", "2i", 0.2586, 0.9268, 0.7078], ["Ca", "2i", 0.2613, 0.426, 0.7084], ["Ge", "2i", 0.2221, 0.5558, 0.3223], ["Ge", "2i", 0.2251, 0.1063, 0.3184], ["Ge", "2i", 0.4466, 0.7738, 0.0945], ["O", "2i", 0.026, 0.5735, 0.192], ["O", "2i", 0.0278, 0.0239, 0.1883], ["O", "2i", 0.2252, 0.6373, 0.538], ["O", "2i", 0.2304, 0.1267, 0.5321], ["O", "2i", 0.2594, 0.3197, 0.2707], ["O", "2i", 0.2892, 0.7257, 0.9194], ["O", "2i", 0.3165, 0.2292, 0.904], ["O", "2i", 0.4186, 0.6296, 0.2387], ["O", "2i", 0.421, 0.9969, 0.2261]], "relaxed_in": "r²SCAN", "before_relaxation": {"source": "a measured one from the Crystallography Open Database", "space_group": "P-1", "cell": {"a": 7.269, "b": 7.526, "c": 8.094, "alpha": 103.44, "beta": 94.42, "gamma": 90.11}, "sites": [["Ca", "2i", 0.0271, 0.2532, 0.0095], ["Ca", "2i", 0.2592, 0.9255, 0.7073], ["Ca", "2i", 0.2619, 0.4256, 0.705], ["Ge", "2i", 0.2242, 0.5546, 0.3226], ["Ge", "2i", 0.2277, 0.1071, 0.3186], ["Ge", "2i", 0.4484, 0.7734, 0.0941], ["O", "2i", 0.0276, 0.5691, 0.1928], ["O", "2i", 0.0303, 0.0282, 0.1887], ["O", "2i", 0.2242, 0.6383, 0.5361], ["O", "2i", 0.2316, 0.1243, 0.531], ["O", "2i", 0.2661, 0.3217, 0.2782], ["O", "2i", 0.291, 0.7249, 0.9195], ["O", "2i", 0.3151, 0.2299, 0.9051], ["O", "2i", 0.4186, 0.6302, 0.2379], ["O", "2i", 0.4213, 0.996, 0.2239]]}}, "values": {"formation_energy_eV_per_atom": -2.524, "energy_above_hull_meV_per_atom": 12, "cohesive_energy_eV_per_atom": 5.42, "band_gap_eV": 4.28, "gap_is_direct": false, "least_direct_gap_eV": 4.41, "density_g_per_cm3": 3.69, "volume_Å3_per_atom": 14.47, "magnetic_order": "none", "dimensions_of_bonding": 3, "is_polar": false, "nearest_neighbours_Å": {"Ge–O": 1.71, "Ca–O": 2.3}, "neighbours": {"Ca1": "7 O at 2.32 to 2.53 Å", "Ca2 and Ca3": "6 O at 2.30 to 2.54 Å", "Ge1, Ge2 and Ge3": "4 O at 1.71 to 1.80 Å [GeO₄ tetrahedron, angles 98 to 127°]", "O1, O2, O6 and O7": "1 Ge at 1.72 to 1.74 Å and 3 Ca at 2.31 to 2.54 Å", "O3 and O4": "1 Ge at 1.71 to 1.72 Å and 2 Ca at 2.30 to 2.37 Å", "O5, O8 and O9": "2 Ge at 1.76 to 1.80 Å (131 to 148° apart) and 1 Ca at 2.39 to 2.53 Å"}, "shortest_distances_of_other_pairs_Å": {"Ca–Ge": 3.16, "Ge–Ge": 3.25, "Ca–Ca": 3.58}, "lowest_mixture_of_other_formulas": [{"formula": "CaGe2O5", "space_group": "Pbam", "share_of_atoms": 0.533, "formation_energy_eV_per_atom": -2.285, "structure_is_from": "the Materials Project"}, {"formula": "Ca2GeO4", "space_group": "Pnma", "share_of_atoms": 0.467, "formation_energy_eV_per_atom": -2.803, "structure_is_from": "the Materials Project"}], "energy_above_that_mixture_meV_per_atom": 3}, "measured": ["Measured at an unlisted temperature: a = 7.269 Å, b = 7.526 Å, c = 8.094 Å, α = 103.44°, β = 94.42° and γ = 90.11° (Zeitschrift für Kristallographie 212, 519, 1997; COD 1008744). The relaxed volume is 1.1% larger. In the measured cell, the relaxed fractional coordinates put every atom within 0.08 Å of its measured place.", "Measured: density 3.75 g/cm³ (wollastonite type).", "Measured: formation enthalpy -1280 kJ/mol (298 K, thermochemical tables).", "Measured: formation enthalpy -1285.3 kJ/mol (triclinic, 298 K).", "Measured: volume 14.31 Å³/atom (diffraction)."], "notes_on_the_results": {"notes": ["Through its 7 O, Ca1 shares edges with 6 Ca and 2 Ge, and corners with 4 Ge. Through their 6 O, Ca2 and Ca3 each share edges with 4 Ca and 1 Ge, and corners with 5 Ge. Through their 4 O, Ge1 and Ge2 each share an edge with 1 Ca, and corners with 5 Ca and 2 Ge (Ge–O–Ge 131 to 148°). Through its 4 O, Ge3 shares edges with 2 Ca, and corners with 4 Ca and 2 Ge (Ge–O–Ge 131 to 133°).", "The crystal lies 12 meV per atom above another structure of this formula, one from the Materials Project in space group I4_1/a. That structure has a formation energy of −2.536 eV per atom and 12.1 Å³ per atom, and is listed with 80 atoms in its primitive cell. On its own mesh of k-points, that structure's gap is 3.4 eV in r²SCAN. The Materials Project or the COD lists a sample in that space group.", "The CaGe₂O₅ in the mixture lies 2 meV per atom below a measured form, which is in space group P-1 (COD 8103645).", "The relaxed crystal is itself among the listed phases, one from the Materials Project, and the Materials Project or the COD lists a sample in its space group.", "No moments survive from a start with parallel spins.", "The band gap is indirect, from the zone-boundary point k = (0.5, 0.5, −0.5) to Γ. The least direct gap lies at Γ. Here k is in the reciprocal axes of the conventional cell."]}, "run_times": {"relaxation_and_ground_state": ["The learned potential PET-MAD, first guess at the structure, which DFT may not use (30 atoms): 11 s on 4 vCPUs (Intel Xeon).", "r²SCAN single point, 2 runs (30 atoms): 14 s (24 k-points, spin-polarised) and 19 s (96 k-points) on 16 vCPUs (AMD EPYC).", "r²SCAN relaxation (30 atoms, 24 k-points, 4 steps): 13 s on 16 vCPUs (AMD EPYC).", "r²SCAN single point with band energies, 2 runs (30 atoms, 24 k-points): 14 s (bands at 29 k-points) and 27 s (bands at 105 k-points) on 16 vCPUs (AMD EPYC).", "Together these used 24 vCPU-minutes."]}}